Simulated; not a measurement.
{"formula": "Y2TiMnSi2", "space_group": "P-4m2", "property": "electric field gradients and quadrupole couplings", "method": {"name": "r²SCAN", "program": "dft", "known_error": "In our tests on 74 crystals, none a known magnet or with a U, 83 quadrupole couplings lay typically 10% from the measured ones, but small ones can be far off, and in four salts with nearly degenerate d orbitals Fe's Mössbauer splittings were mostly 1.6 to 3 times too large."}, "notes": ["The gradients are for atoms at rest. Vzz is the tensor's principal value of largest size. A coupling is the size of eQVzz/h, for the isotope's tabulated quadrupole moment Q (Stone, IAEA, INDC(NDS)-0833, 2021).", "The gradients are those of the magnetic state, whose order, uneven filling of the orbitals or slight distortion can give a site a gradient or an asymmetry that the structure's symmetry forbids. Where it makes a site's atoms differ, the largest is given. An NQR line leaves out the hyperfine field of that order, which would split it.", "The remaining notes are on the crystal's structure and ground state.", "r²SCAN can give a metal moments that are too large, or that the real one lacks, and can choose the wrong order."], "caution": "Some of these results are doubtful; see the notes after them.", "structure": {"cell": {"a": 4.023, "c": 7.402}, "sites": [["Y", "2g", 0, 0.5, 0.344], ["Ti", "1a", 0, 0, 0], ["Mn", "1b", 0.5, 0.5, 0], ["Si", "2g", 0, 0.5, 0.7709]], "relaxed_in": "r²SCAN", "starting_structure": "a calculated one from the Open Quantum Materials Database"}, "values": {"sites": {"Y": {"Vzz_1e21_V_per_m2": null}, "Ti": {"Vzz_1e21_V_per_m2": null}, "Mn": {"Vzz_1e21_V_per_m2": 2.18, "asymmetry": 0.0, "Vzz_axis": "along c", "isotope": "55Mn", "quadrupole_coupling_size_MHz": 17.4, "highest_NQR_line_MHz": 5.21}, "Si": {"Vzz_1e21_V_per_m2": -1.68, "asymmetry": 0.17}}}, "ground_state": {"method": "r²SCAN", "program": "dft", "energy_above_hull_meV_per_atom": 0, "magnetic_order": "ferrimagnetic"}, "notes_on_the_results": {"notes": ["In 10²¹ V/m², Vzz comes out as +1.58 (asymmetry 0.43) at Y and −0.5 (asymmetry 0.00) at Ti. That isn't given as a value, since it changes much with the k-points.", "At Mn, a coarser mesh of k-points changes the gradient by 20%.", "At Si, a coarser mesh of k-points may change the gradient by up to a quarter, or by 0.04 × 10²¹ V/m² where it is small."]}, "run_times": {"this_property": ["r²SCAN single point with electric field gradients, 2 runs (6 atoms, spin-polarised): 86 s (1,452 k-points) and 98 s (3,200 k-points) on 16 vCPUs (AMD EPYC).", "r²SCAN single point (6 atoms, 720 k-points, spin-polarised): 1.9 min on 4 vCPUs (AMD EPYC).", "Together these used 57 vCPU-minutes."]}}